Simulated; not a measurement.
{"reaction": "[CrO₂(OH)₂] + C₃H₄O₄ ⇌ [CrO₂(C₃H₃O₄)(OH)(H₂O)]", "what": "Exchange of hydroxide, oxide or water for C₃H₄O₄, to give Cr(VI) with 1 × malonate, at a net charge of 0", "ligand": {"name": "malonate", "as_a_neutral_molecule": "C₃H₄O₄", "SMILES_without_its_movable_protons,_and_with_its_donors_numbered": "[O-:1]C(=[O:2])CC([O-:3])=[O:4]"}, "about": "An equilibrium in water at 25 °C and infinite dilution, of the sort that decides what wet etches, cleans and polishes dissolve and keep in solution. A complex here has one central atom, and is given in its lowest form found, with whatever number of bound waters that has. Ions and ligands are crossed to fill series, so many of these species would really precipitate, polymerise or react further, or form too slowly to be seen, and none of that is considered.", "series": ["Exchange of hydroxide, oxide or water for C₃H₄O₄, to give M(VI) with 1 × malonate, at a net charge of 0", "Exchange of hydroxide, oxide or water for L, with a charge of 0, to give Cr(VI) with 1 × L, at a net charge of 0", "Exchange of hydroxide, oxide or water for C₃H₄O₄, to give Cr(VI) with n × malonate, at a net charge of 0", "Exchange of hydroxide, oxide or water for C₃H₄O₄, to give Cr(VI) with 1 × malonate, at a net charge of q"], "method": {"solvent": "There are two models of the water, both inside a continuum. The fuller one gives each solute 12 explicit outer waters, beyond any that are bound to its centre. The other has no outer waters. The continuum has no hydrogen bonds, and hydrates small or highly charged ions too weakly, so without outer waters a reaction that neutralises charge is often too favourable by many powers of ten.", "structures": "The learned potential OrbMol-v2, with a cheap continuum and corrections from DFT, searched the number of bound waters, the donors, the protons' places, the shape and the conformation. The lowest forms were then relaxed in B3LYP-D4 by PySCF, in C-PCM water with SMD's radii, with def2-SVP on H to F, def2-TZVP on heavier atoms (less the main groups' f functions), and diffuse functions on N, chalcogens and halogens. They were ranked by their free energy in ωB97M-V, the main method, less 8 kJ/mol for each bound water, which is our estimate of its gain from outer waters. The lowest was given outer waters, as were any close second and any likely form with one or two more bound waters, which may last only among outer ones. The lowest of those was then taken, by that method and the potential's vibrations, or by DFT's own where those were in doubt. It's used in every method. The model with no outer waters uses the form from which that cluster was begun, which needn't be its own lowest. Except under its clusters, a species is described below as it is with no outer waters.", "outer_waters": "The learned potential searched about 250 arrangements of the outer waters on that form, and B3LYP-D4 relaxed the whole of the likeliest cluster in which the solute keeps its protons and ligands. Its vibrations are from one-sided differences of DFT's forces, less the potential's estimate of their anharmonic error. A solute X has the chemical potential of X(H₂O)₁₂, less that of (H₂O)₁₂ at a twelfth of the liquid's concentration. One minimum so stands for the liquid's many arrangements. Bound waters may come off as it relaxes, which leaves more than 12 outer ones, and those further ones are subtracted at water's own chemical potential. The solute's conformation isn't searched again among the waters, so it may keep an inner hydrogen bond that they would really open. A free ligand, or an ion with only water's ligands, usually has the mean of two or three independent searches. Any CCSD(T) value with outer waters is ωB97M-V's, plus what CCSD(T) changes in the reaction without them, in which each proton is for this counted as H₃O⁺ less H₂O. There is none if a species has another form among the waters.", "free_energies": "All methods share the terms for nuclear motion: a rigid rotor with B3LYP-D4's unscaled harmonic vibrations, from differences of its forces, with Grimme's free-rotor entropy for modes under about 100 cm⁻¹. Small imaginary wavenumbers, which waters' nearly free turns often give, count as real. The terms include the spin's multiplicity and the symmetry number, which for a complex and its clusters is that of its donors on the nearest ideal polyhedron, halved if it's chiral and its ligand isn't. A linear complex has the whole molecule's, if that is larger. Other forms, conformers and orbital degeneracy aren't counted. Solutes are at 1 mol/L, and water is the pure liquid.", "stand_ins": "So it searched again, with a closed-shell element standing in for the centre, for the outer waters of [CrO₂(OH)₂], and for the outer waters of [CrO₂(C₃H₃O₄)(OH)]. DFT relaxed both results with the real element, and the second was taken if it was clearly lower or a new form.", "open_forms": "Where one of the free ligand's lowest forms was closed by a hydrogen bond from an acidic OH, its open conformers were searched too, and the lowest was also given outer waters, unless it lay far higher.", "energies": "Final energies are single points by PySCF, in the def2-TZVPD basis with density fitting, in SMD's continuum of water at 25 °C, with SMD18's radii for Br and I and at least 2 Å for each metal. Elements past Kr have def2's scalar-relativistic core potentials, and there is no other relativity, no spin–orbit coupling and no counterpoise correction. The second continuum is C-PCM, with 1.2 times the van der Waals radii (1.32 Å for H, and at least 2.4 Å for metals) and no surface tensions. The values in a vacuum are on the same structures. There most ions with two or more negative charges don't bind their last electrons, which only the basis holds in. CCSD(T) is a composite estimate of its basis limit in a vacuum, with ωB97M-V's solvation energy added: Hartree–Fock in quadruple zeta, MP2's correlation extrapolated from triple and quadruple zeta (both by PySCF), and Psi4's DLPNO-CCSD(T) less its local MP2 in triple zeta, with its normal cut-offs, but for a tight one on pairs and looser ones on triples. The bases are jun-cc-pV(n+d)Z for H, B to F and Al to Cl, cc-pwCVnZ for the d block, and aug-cc-pwCVnZ less its highest diffuse shell for the heavier p block, with core potentials from Cu on. The d block's outer cores and the heavier p block's d shells are correlated, and other cores are frozen. On 14 small reactions of ours, the local approximation was 0.014 eV (0.6% of their mean size) from canonical CCSD(T) on average, and at most 0.04 eV (3%), and bound every complex a little too weakly. The local approximation can err more for a metal's oxo ions than for other species. On seven such reactions it was within 0.04 eV of canonical CCSD(T) for four, and off by 1.0, 2.2 and 2.3 powers of ten for the rest, the last being for HMnO₄'s pKa with no outer waters, which it puts at −2.0 against the canonical −4.3 (about 50% off).", "water": "With outer waters, a water molecule's chemical potential is the step from (H₂O)₁₂ to (H₂O)₁₃, by the means of about 16 searches of each. Without them, it's that of one molecule in the continuum, at 55.34 mol/L.", "properties": "Charges, spins and Wiberg's bond orders are of ωB97M-V's orbitals in SMD, in intrinsic atomic orbitals that are built on the free atoms' Hartree–Fock orbitals. The frontier levels are that calculation's too, where the lowest empty one is often a diffuse state, and the dipole is about the centre of mass.", "tests": "Of 464 species that were searched again with twice the starts, 13 came out over 14 kJ/mol lower with outer waters, which is 2.5 powers of ten in a constant, and 13 as much higher. The largest fall was 25 kJ/mol. Of 925 searches of outer waters on ions that had several, 1 ended over 25 kJ/mol above their middle one, or the lower of two. Such a stray is left out, but wouldn't be noticed in a complex with a ligand, which nearly always has only one. In 189 reactions with no outer waters, ωB97M-V/def2-QZVPPD was 2.9 kJ/mol from the main method on average (4.2% of their free energies' mean size). In 189 reactions with no outer waters, ωB97M-V by Psi4 was 0.9 kJ/mol from the main method on average (1.3% of their free energies' mean size).", "runs": "The runs below include those on rival forms, whose warnings needn't apply to the forms that are used."}, "doubts": ["Some of these results are doubtful; see the notes after them."], "results": [{"model": "with 12 outer waters", "equation": "[CrO₂(OH)₂] + C₃H₄O₄ ⇌ [CrO₂(C₃H₃O₄)(OH)(H₂O)]", "known_error": "We found too few measured constants of this sort to check it. As a rough guide, this is the check of our binding constants. Against 553 binding constants that were measured, or follow from measured constants, ωB97M-V's values with 12 outer waters were 2.5 powers of ten off on average (50% of their mean size), with a mean error of +1.8.", "scatter": "Independent searches of one solute's outer waters scatter by about 6 kJ/mol, which here is a standard deviation of about 1.4 in the value.", "log₁₀ K of exchange": {"ωB97M-V": -6.5, "PBE0-D3(BJ)": -9.3, "r²SCAN-D4": -6.1}, "agreement": "The 3 methods agree in sign, and span 3.2, or 49% of ωB97M-V's value. They share the structures and the model of the water, whose errors aren't in that spread."}, {"model": "with no outer waters", "equation": "[CrO₂(OH)₂] + C₃H₄O₄ ⇌ [CrO₂(C₃H₃O₄)(OH)] + H₂O", "known_error": "We found too few measured constants of this sort to check it. As a rough guide, this is the check of our binding constants. Against 553 binding constants that were measured, or follow from measured constants, ωB97M-V's values with no outer waters were 9.3 powers of ten off on average (185% of their mean size), with a mean error of +9.3.", "log₁₀ K of exchange": {"ωB97M-V": -4.8, "PBE0-D3(BJ)": -4.8, "r²SCAN-D4": -4.7, "LC-ωPBE-D3(BJ)": -4.7}, "in_another_continuum": {"ωB97M-V in C-PCM": -5.0}}], "free_energy's_parts_kJ_per_mol": {"ωB97M-V energy in a vacuum": 14.1, "ωB97M-V SMD solvation": 0.9, "B3LYP-D4 nuclear motion, with spin and symmetry": 12.4, "total with no outer waters": 27.3, "ωB97M-V change to the model with outer waters": 9.9, "total with 12 outer waters": 37.3}, "species": [{"species": "[CrO₂(OH)₂]", "spin": "singlet", "coordination_number": 4, "shape": "tetrahedral", "bonds_to_the_centre": [{"donor": "O", "B3LYP-D4_lengths_Å": [1.563, 1.567], "ωB97M-V_bond_orders": [1.8, 1.78]}, {"donor": "OH", "B3LYP-D4_lengths_Å": [1.745, 1.745], "ωB97M-V_bond_orders": [0.86, 0.86]}], "ωB97M-V_charges_e": {"Cr": 1.5, "OH, on average": -0.29, "O, on average": -0.46}, "most_positive_proton": {"on": "O", "ωB97M-V_charge_e": 0.434, "B3LYP-D4_bond_length_Å": 0.977}, "ωB97M-V_levels_eV": {"highest filled": -11.631, "lowest empty": -1.457}, "ωB97M-V_dipole_D": 4.9, "ωB97M-V_SMD_solvation_energy_kJ_per_mol": -52.8, "CCSD_T1_diagnostic": 0.0364, "B3LYP-D4_zero_point_energy_kJ_per_mol": 88.1, "symmetry_number": 2, "searched": {"relaxations by the learned potential": 264, "constitutions ranked by DFT": 10, "forms that DFT began to relax": 7}, "its_clusters_with_outer_waters": [{"hydrogen_bonds_given_to_the_outer_waters": 2, "hydrogen_bonds_taken_from_them": 3, "ωB97M-V_charge_on_them_e": 0.17, "B3LYP-D4_bonds_to_the_centre_Å": {"O": [1.57, 1.574], "OH": [1.712, 1.745]}, "ωB97M-V_chemical_potential_less_that_with_no_outer_waters_kJ_per_mol": 12.2}, {"hydrogen_bonds_given_to_the_outer_waters": 2, "hydrogen_bonds_taken_from_them": 3, "ωB97M-V_charge_on_them_e": 0.18, "B3LYP-D4_bonds_to_the_centre_Å": {"O": [1.571, 1.579], "OH": [1.722, 1.729]}, "ωB97M-V_chemical_potential_less_that_with_no_outer_waters_kJ_per_mol": 8.1}]}, {"species": "C₃H₄O₄", "spin": "singlet", "the_ligands'_movable_protons_are_on": {"carboxyl O": 2}, "most_positive_proton": {"on": "O", "ωB97M-V_charge_e": 0.434, "B3LYP-D4_bond_length_Å": 0.977}, "ωB97M-V_most_negative_donor's_charge_e": -0.59, "ωB97M-V_levels_eV": {"highest filled": -10.992, "lowest empty": 0.852}, "ωB97M-V_dipole_D": 4.01, "ωB97M-V_SMD_solvation_energy_kJ_per_mol": -56.5, "CCSD_T1_diagnostic": 0.0157, "B3LYP-D4_zero_point_energy_kJ_per_mol": 200.4, "symmetry_number": 1, "searched": {"relaxations by the learned potential": 352, "constitutions ranked by DFT": 2, "forms that DFT began to relax": 8}, "other_forms": [{"form": "C₃H₄O₄", "spin": "singlet", "the_ligands'_movable_protons_are_on": {"carboxyl O": 2}, "conformation": "closed by a hydrogen bond from an acidic OH to another of its oxygens", "free_energy_above_it_with_no_outer_waters_kJ_per_mol": {"ωB97M-V": -3.6, "PBE0-D3(BJ)": -7.9, "r²SCAN-D4": -8.0, "LC-ωPBE-D3(BJ)": -5.3}}], "forms_compared_with_outer_waters": {"about": "Each is from its own search, and as DFT left it. Their free energies are by ωB97M-V and the learned potential's vibrations, and are unsure by about 10 kJ/mol. ", "forms": [{"form": "C₃H₄O₄", "spin": "singlet", "the_ligands'_movable_protons_are_on": {"carboxyl O": 2}, "free_energy_kJ_per_mol": 0}, {"form": "C₃H₄O₄", "spin": "singlet", "the_ligands'_movable_protons_are_on": {"carboxyl O": 2}, "conformation": "closed by a hydrogen bond from an acidic OH to another of its oxygens", "free_energy_kJ_per_mol": 7}]}, "its_clusters_with_outer_waters": [{"hydrogen_bonds_given_to_the_outer_waters": 2, "hydrogen_bonds_taken_from_them": 4, "ωB97M-V_charge_on_them_e": 0.11, "ωB97M-V_chemical_potential_less_that_with_no_outer_waters_kJ_per_mol": 4.6}, {"hydrogen_bonds_given_to_the_outer_waters": 2, "hydrogen_bonds_taken_from_them": 5, "ωB97M-V_charge_on_them_e": 0.05, "ωB97M-V_chemical_potential_less_that_with_no_outer_waters_kJ_per_mol": -3.6}, {"hydrogen_bonds_given_to_the_outer_waters": 2, "hydrogen_bonds_taken_from_them": 3, "ωB97M-V_charge_on_them_e": 0.13, "ωB97M-V_chemical_potential_less_that_with_no_outer_waters_kJ_per_mol": 4.9}]}, {"species": "[CrO₂(C₃H₃O₄)(OH)]", "spin": "singlet", "coordination_number": 4, "shape": "tetrahedral", "bonds_to_the_centre": [{"donor": "carboxyl O of C₃H₃O₄", "B3LYP-D4_lengths_Å": [1.793], "ωB97M-V_bond_orders": [0.65]}, {"donor": "O", "B3LYP-D4_lengths_Å": [1.559, 1.559], "ωB97M-V_bond_orders": [1.84, 1.84]}, {"donor": "OH", "B3LYP-D4_lengths_Å": [1.729], "ωB97M-V_bond_orders": [0.93]}], "ωB97M-V_charges_e": {"Cr": 1.49, "C₃H₃O₄": -0.43, "O, on average": -0.41, "OH": -0.24}, "the_ligands'_movable_protons_are_on": {"carboxyl O": 1}, "most_positive_proton": {"on": "O", "ωB97M-V_charge_e": 0.443, "B3LYP-D4_bond_length_Å": 0.979}, "ωB97M-V_levels_eV": {"highest filled": -11.05, "lowest empty": -1.914}, "ωB97M-V_dipole_D": 7.33, "ωB97M-V_SMD_solvation_energy_kJ_per_mol": -77.6, "CCSD_T1_diagnostic": 0.0293, "B3LYP-D4_zero_point_energy_kJ_per_mol": 226.5, "symmetry_number": 1, "searched": {"relaxations by the learned potential": 220, "constitutions ranked by DFT": 13, "forms that DFT began to relax": 9}, "other_forms": [{"form": "[CrO₃(C₃H₄O₄)]", "spin": "singlet", "shape": "tetrahedral", "donors": {"carboxyl O of C₃H₄O₄": 1, "O": 3}, "the_ligands'_movable_protons_are_on": {"carboxyl O": 2}, "free_energy_above_it_with_no_outer_waters_kJ_per_mol": {"ωB97M-V": 6.8, "PBE0-D3(BJ)": 7.1, "r²SCAN-D4": 10.5, "LC-ωPBE-D3(BJ)": 7.2}}], "B3LYP-D4_harmonic_wavenumbers_cm⁻¹": "8i 26 37 52 111 139 235 251 269 290 343 381 405 415 486 571 598 640 668 743 764 792 909 952 963 1067 1070 1142 1165 1232 1284 1376 1396 1747 1762 3078 3138 3669 3690", "B3LYP-D4_atoms_Å": "Cr 0.000 0.000 0.000; O 1.577 -0.412 -0.747; C 2.424 0.362 -1.449; O 2.252 1.545 -1.633; C 3.610 -0.425 -1.957; C 3.217 -1.442 -3.007; O 2.134 -1.487 -3.556; O 4.219 -2.273 -3.287; H 4.343 0.264 -2.401; H 4.095 -0.944 -1.116; O -0.888 -1.279 -0.090; O -0.645 1.172 -0.801; O 0.231 0.517 1.633; H 3.950 -2.889 -3.996; H 0.179 -0.169 2.330", "forms_compared_with_outer_waters": {"about": "Each is from its own search, and as DFT left it. Their free energies are by ωB97M-V and the learned potential's vibrations, and are unsure by about 10 kJ/mol. ", "forms": [{"form": "[CrO₂(C₃H₃O₄)(OH)(H₂O)]", "spin": "singlet", "shape": "trigonal bipyramidal", "donors": {"carboxyl O of C₃H₃O₄": 1, "O": 2, "OH": 1, "H₂O": 1}, "the_ligands'_movable_protons_are_on": {"carboxyl O": 1}, "free_energy_kJ_per_mol": 0}, {"form": "[CrO₃(C₃H₄O₄)]", "spin": "singlet", "shape": "tetrahedral", "donors": {"carboxyl O of C₃H₄O₄": 1, "O": 3}, "the_ligands'_movable_protons_are_on": {"carboxyl O": 2}, "free_energy_kJ_per_mol": 19}]}, "its_clusters_with_outer_waters": [{"its_form_in_this_cluster": {"form": "[CrO₂(C₃H₃O₄)(OH)(H₂O)]", "spin": "singlet", "shape": "trigonal bipyramidal", "donors": {"carboxyl O of C₃H₃O₄": 1, "O": 2, "OH": 1, "H₂O": 1}, "the_ligands'_movable_protons_are_on": {"carboxyl O": 1}}, "hydrogen_bonds_given_to_the_outer_waters": 4, "hydrogen_bonds_taken_from_them": 4, "ωB97M-V_charge_on_them_e": 0.27, "B3LYP-D4_bonds_to_the_centre_Å": {"carboxyl O of C₃H₃O₄": [1.971], "O": [1.568, 1.568], "OH": [1.789], "H₂O": [1.989]}, "ωB97M-V_chemical_potential_less_that_with_no_outer_waters_kJ_per_mol": 13.0}], "the_first_cluster's_B3LYP-D4_atoms_Å": "Cr 0.000 0.000 0.000; O -1.452 -0.610 1.184; C -2.045 0.084 2.115; O -1.588 1.078 2.672; C -3.438 -0.432 2.441; C -4.458 0.184 1.505; O -4.230 1.187 0.830; O -5.607 -0.444 1.506; H -3.715 -0.144 3.468; H -3.493 -1.525 2.358; O 0.645 -1.427 -0.084; O 0.688 0.862 1.114; O 0.691 0.756 -1.466; O -1.692 0.476 -0.931; H -6.290 -0.030 0.866; H 0.478 1.741 -1.493; H -1.697 0.854 -1.861; H -2.438 -0.205 -0.854; O -5.350 1.464 -1.729; H -4.877 1.351 -0.876; H -4.970 0.784 -2.325; O 0.600 -0.606 -3.884; H 0.633 -0.174 -3.001; H -0.228 -1.145 -3.872; O -3.528 -1.388 -0.966; H -2.918 -2.153 -1.042; H -3.841 -1.217 -1.876; O -0.002 3.317 -1.307; H -0.276 3.680 -2.162; H -0.826 3.291 -0.767; O -0.155 1.648 -5.199; H 0.539 2.314 -5.077; H 0.214 0.814 -4.804; O -1.468 -3.245 -1.263; H -1.438 -4.194 -1.069; H -0.686 -2.860 -0.828; O -2.102 1.543 -3.297; H -2.548 2.396 -3.070; H -1.415 1.717 -3.987; O -3.599 3.613 -2.324; H -3.175 3.638 -1.438; H -4.335 2.975 -2.201; O -7.370 0.516 -0.146; H -7.896 -0.206 -0.524; H -6.799 0.845 -0.883; O -2.370 3.294 0.183; H -2.476 3.957 0.882; H -2.852 2.502 0.498; O -1.697 -2.154 -3.836; H -1.622 -2.604 -2.967; H -2.503 -1.604 -3.760; O -3.977 -0.344 -3.526; H -4.467 -0.351 -4.362; H -3.301 0.382 -3.594"}], "notes_on_the_results": {"doubts": ["[CrO₂(OH)₂]: CCSD's T1 diagnostic is large, at 0.036, so CCSD(T) is less sure than usual.", "[CrO₂(OH)₂]: Other clusters with outer waters were dropped as DFT relaxed them (in 6 attempts, a hydroxide or hydronium ion split off), so any that lasted may be untypical."]}, "run_times": ["a search by a learned potential (OrbMol-v2, with a cheap continuum), with single points by B3LYP-D4 in C-PCM water in PySCF, 3 runs (3 to 13 atoms): 18 to 197 s each on 8 vCPUs (AMD EPYC).", "relaxation of the likeliest forms by B3LYP-D4 in C-PCM water, in PySCF, 5 runs (3 to 11 atoms): 17 to 197 s each on 4 vCPUs (AMD EPYC).", "a search by a learned potential (OrbMol-v2, with a cheap continuum), with single points and forces by B3LYP-D4 in C-PCM water in PySCF, 2 runs (11 to 13 atoms): 96 to 156 s each on 8 vCPUs (AMD EPYC, Intel Xeon).", "vibrations by B3LYP-D4 in C-PCM water, in PySCF, 4 runs (3 to 11 atoms): 5 to 209 s each on 4 vCPUs (AMD EPYC).", "def2-TZVPD single points in PySCF, in four functionals in SMD water, and in ωB97M-V also in C-PCM and a vacuum, 12 runs (3 to 15 atoms): 11 to 1,151 s each on 4 vCPUs (AMD EPYC, Intel Xeon).", "a search for forms with more bound waters by a learned potential (OrbMol-v2, with a cheap continuum), with single points by B3LYP-D4 in C-PCM water in PySCF, 2 runs (10 to 18 atoms): 20 to 51 s each on 8 vCPUs (AMD EPYC).", "a search of outer waters by a learned potential (OrbMol-v2, with a cheap continuum), 12 runs (43 to 54 atoms): 416 to 1,184 s each on 32 vCPUs (AMD EPYC, Intel Xeon).", "relaxation with outer waters by B3LYP-D4 in C-PCM water, in PySCF, 18 runs (43 to 54 atoms): 398 to 4,607 s each on 16 vCPUs (AMD EPYC, Intel Xeon).", "a search of outer waters by a learned potential (OrbMol-v2, with a cheap continuum), with a closed-shell stand-in for the centre, 6 runs (43 to 54 atoms): 817 to 1,307 s each on 32 vCPUs (AMD EPYC, Intel Xeon).", "vibrations with outer waters by B3LYP-D4 in C-PCM water, in PySCF, 8 runs (43 to 54 atoms): 1,729 to 3,058 s each on 32 vCPUs (AMD EPYC, Intel Xeon).", "def2-TZVPD single points in PySCF, in three functionals in SMD water, 8 runs (43 to 47 atoms): 655 to 1,094 s each on 16 vCPUs (AMD EPYC, Intel Xeon).", "a search by a learned potential (OrbMol-v2, with a cheap continuum), with single points and forces by B3LYP-D4 in C-PCM water in PySCF (21 atoms): 441 s on 16 vCPUs (AMD EPYC).", "relaxation of the likeliest forms by B3LYP-D4 in C-PCM water, in PySCF (18 atoms): 841 s on 8 vCPUs (AMD EPYC).", "vibrations by B3LYP-D4 in C-PCM water, in PySCF, 2 runs (15 atoms): 337 to 514 s each on 16 vCPUs (AMD EPYC, Intel Xeon).", "def2-TZVPD single points in PySCF, in three functionals in SMD water, 2 runs (51 to 54 atoms): 1,034 to 1,443 s each on 32 vCPUs (AMD EPYC)."]}